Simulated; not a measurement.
{"formula": "Ca2YNi9", "space_group": "R-3m", "property": "Bader charges", "method": {"name": "r²SCAN, with Bader's analysis of the density", "program": "our DFT code", "known_error": "In our tests on over 100 crystals, our DFT code's and VASP's mean charges of an element differed by 0.01 e in the median, and by about 0.3 e at most, in perchlorates, where our DFT code's match a calculation with all the electrons."}, "notes": ["Sites are numbered by element in the order of the structure's list, and are given only where an element's atoms differ by 0.05 e or more.", "A Bader charge is not an oxidation state: in a salt it's usually smaller, and in an alloy it also counts how the atoms share the space.", "Our own script averages the atoms' charges, and gives any maximum of the density on a bond between two like atoms of a non-metal or metalloid to those atoms.", "Electrons between the atoms, as in an electride, count as an atom's unless the density has a maximum there."], "caution": "The crystal's structure or ground state is in some doubt; see the notes after the results.", "values": {"mean_charges_e": {"Ca": 1.25, "Y": 1.72, "Ni": -0.47}, "charges_of_unlike_sites_e": {"Ni1": -0.62, "Ni2": -0.35, "Ni3": -0.48}, "mean_basin_volumes_Å3": {"Ca": 12.3, "Y": 14.3, "Ni": 14.5}}, "structure": {"cell": {"a": 4.92, "c": 24.23}, "sites": [["Ca", "6c", 0, 0, 0.1412], ["Y", "3a", 0, 0, 0], ["Ni", "3b", 0, 0, 0.5], ["Ni", "6c", 0, 0, 0.3326], ["Ni", "18h", 0.1657, 0.8343, 0.4134]], "relaxed_in": "r²SCAN", "starting_structure": "a calculated one from the Open Quantum Materials Database"}, "ground_state": {"method": "r²SCAN", "program": "our DFT code", "energy_above_hull_meV_per_atom": 1, "magnetic_order": "ferromagnetic", "kind_of_order_is_decided_in_this_method": false}, "notes_on_the_results": {"notes": ["The remaining notes are on the crystal's structure and ground state.", "The magnetic order is undecided, since the lowest states are too close to rank with confidence. DFT often gives a metal weak moments that the real one lacks, so this one's may not be real."]}, "run_times": {"this_property": ["Our DFT code, r²SCAN single point with Bader charges (12 atoms, 512 k-points, spin-polarised): 35 s on 16 vCPUs (Intel Xeon)."]}}